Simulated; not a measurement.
{"formula": "NbNiGa", "space_group": "F-43m", "property": "elastic stiffness", "method": {"name": "r²SCAN, from the stresses under strains of about 1% with the atoms relaxed, at 0 K", "program": "dft", "known_error": "In our tests of r²SCAN on semiconductors and insulators without moments, the bulk modulus was typically 6% from the measured one (167 crystals), and the shear modulus 4%, mostly too high (57)."}, "notes": ["The constants are the independent ones, in Voigt's notation.", "The first three moduli are a polycrystal's, as Hill's means of Reuss's and Voigt's bounds, and they give the sound speeds and the Debye temperature. The hydrostatic bulk modulus is a single crystal's, in the limit of zero pressure. The minimum conductivity is Cahill's estimate of what vibrations alone would carry in the same solid fully disordered, at high temperature, and isn't the crystal's.", "An elastically stable crystal can still have unstable vibrations.", "The remaining notes are on the crystal's structure and ground state.", "In an intermetallic compound, boride, carbide or silicide of a transition metal, the gap in r²SCAN can be too wide as well as too narrow."], "values": {"bulk_modulus_GPa": 171, "shear_modulus_GPa": 92.8, "young_modulus_GPa": 236, "poisson_ratio": 0.27, "elastically_stable": true, "elastic_constants_GPa": {"C11": 290, "C12": 112, "C44": 95.6}, "density_g_per_cm3": 7.9, "hydrostatic_bulk_modulus_GPa": 171, "bulk_modulus_bounds_GPa": [171, 171], "shear_modulus_bounds_GPa": [92.8, 92.9], "universal_anisotropy_index": 0.01, "bulk_over_shear_modulus": 1.84, "young_moduli_along_x_y_z_GPa": [227, 227, 227], "linear_compressibilities_along_x_y_z_per_TPa": [1.95, 1.95, 1.95], "longitudinal_sound_speed_km_per_s": 6.11, "transverse_sound_speed_km_per_s": 3.43, "mean_sound_speed_km_per_s": 3.82, "debye_temperature_K": 455, "minimum_lattice_thermal_conductivity_W_per_m_K": 1.2}, "structure": {"cell": {"a": 5.71}, "sites": [["Nb", "4a", 0, 0, 0], ["Ni", "4c", 0.25, 0.25, 0.25], ["Ga", "4b", 0.5, 0.5, 0.5]], "relaxed_in": "r²SCAN", "starting_structure": "a calculated one from the Alexandria database"}, "ground_state": {"method": "r²SCAN", "program": "dft", "energy_above_hull_meV_per_atom": 0, "magnetic_order": "none"}, "run_times": {"this_property": ["r²SCAN relaxation in a fixed cell for the elastic constants, 2 runs (3 atoms, 18×18×18 k-mesh, 4 steps): 40 to 42 s each on 16 vCPUs (AMD EPYC)."]}}